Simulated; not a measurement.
{"formula": "NiSc7Br12", "space_group": "R-3", "property": "effective masses", "method": {"name": "r²SCAN+rVV10 without spin–orbit coupling or phonons, as the bare bands' conductivity masses, averaged over each edge's carriers at 300 K", "program": "The DFT code and BoltzTraP2 26.3.1", "known_error": "We have no test on magnets or on bands as narrow as its holes', whose masses depend strongly on the functional, and whose real carriers often hop as small polarons."}, "notes": ["A carrier's mass is the harmonic mean over directions.", "The distance to the next band is the least at one k-point, among the states within 0.1 eV of the edge.", "A density-of-states mass is that of one band with both spins which would hold as many carriers.", "The moments are held in their order, which a real crystal may have lost at 300 K. Another order, even of nearly the same energy, can halve or double a heavy mass.", "Coordinates of k are in the reciprocal axes of the conventional cell.", "The remaining notes are on the crystal's structure and ground state.", "Without a U, the gap in r²SCAN+rVV10 of a compound with moments on an open d shell can be several times too narrow.", "r²SCAN+rVV10 can choose the wrong magnetic order, or give one to a crystal that really has none."], "caution": "Some of these results are doubtful; see the notes after them.", "values": {"electron_mass_mₑ": 1.9, "electron_masses_by_direction_mₑ": {"in the ab plane": 2.6, "along c": 1.2}, "electron_density_of_states_mass_mₑ": 3.8, "effective_density_of_conduction_states_at_300_K_per_cm3": 1.9e+20, "conduction_bottom_at": "zone-boundary point k = (0.5, 0.5, 0)", "distance_to_the_next_conduction_band_of_its_spin_eV": 0.02, "distance_to_the_conduction_bottom_of_the_other_spin_eV": 0.01, "hole_mass_mₑ": 6.2, "hole_masses_by_direction_mₑ": {"in the ab plane": 5.7, "along c": 7.5}, "hole_density_of_states_mass_mₑ": 3.0, "effective_density_of_valence_states_at_300_K_per_cm3": 1.3e+20, "valence_top_at": "zone-boundary point k = (0, 1, 0.5)", "distance_to_the_next_valence_band_of_its_spin_eV": 0.38, "distance_to_the_valence_top_of_the_other_spin_eV": 0.46}, "structure": {"cell": {"a": 13.79, "c": 9.422}, "sites": [["Ni", "3a", 0, 0, 0], ["Sc", "3b", 0, 0, 0.5], ["Sc", "18f", 0.0451, 0.1616, 0.8521], ["Br", "18f", 0.0213, 0.5861, 0.6607], ["Br", "18f", 0.0518, 0.1815, 0.3364]], "relaxed_in": "r²SCAN+rVV10", "starting_structure": "a calculated one from the Materials Project"}, "ground_state": {"method": "r²SCAN+rVV10", "program": "dft", "energy_above_hull_meV_per_atom": 0, "magnetic_order": "ferromagnetic", "kind_of_order_is_decided_in_this_method": false}, "notes_on_the_results": {"notes": ["The gap of these bands, 0.28 eV, is well under HSE06's, 0.94, so their edges may be other states than the real ones, or have other shapes.", "The remaining notes are on the crystal's structure and ground state.", "The magnetic order is undecided, since the lowest states are too close to rank with confidence. The spins lie 8.6 Å or more apart and hardly couple, so they would be paramagnetic at all but the lowest temperatures."]}, "run_times": {"this_property": ["r²SCAN+rVV10 single point with band energies, 6 runs (20 atoms, 128 k-points, spin-polarised): from 26 s (bands at 9 k-points) to 88 s (bands at 320 k-points) on 16 vCPUs (AMD EPYC), summing to 5.5 min.", "BoltzTraP2, band interpolation and Boltzmann transport (20 atoms, 13 bands, 452 irreducible k-points): 13 s on 4 vCPUs (AMD EPYC).", "Together these used 88 vCPU-minutes."]}}